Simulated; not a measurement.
{"formula": "GdAg2Zn3", "space_group": "P6/mmm", "property": "Bader charges", "method": {"name": "r²SCAN, with Bader's analysis of the density", "program": "our DFT code", "known_error": "In our tests on over 100 crystals, our DFT code's and VASP's mean charges of an element differed by 0.01 e in the median, and by about 0.3 e at most, in perchlorates, where our DFT code's match a calculation with all the electrons."}, "notes": ["A Bader charge is not an oxidation state: in a salt it's usually smaller, and in an alloy it also counts how the atoms share the space.", "Our own script averages the atoms' charges, and gives any maximum of the density on a bond between two like atoms of a non-metal or metalloid to those atoms.", "Electrons between the atoms, as in an electride, count as an atom's unless the density has a maximum there.", "The remaining notes are on the crystal's structure and ground state.", "r²SCAN can choose the wrong magnetic order in a metal."], "caution": "The crystal's structure or ground state is in some doubt; see the notes after the results.", "values": {"mean_charges_e": {"Gd": 1.55, "Ag": -0.62, "Zn": -0.11}, "mean_basin_volumes_Å3": {"Gd": 19.1, "Ag": 19.6, "Zn": 16.8}}, "structure": {"cell": {"a": 5.319, "c": 4.438}, "sites": [["Gd", "1a", 0, 0, 0], ["Ag", "2c", "1/3", "2/3", 0], ["Zn", "3g", 0.5, 0, 0.5]], "relaxed_in": "r²SCAN", "starting_structure": "a calculated one from the Alexandria database"}, "ground_state": {"method": "r²SCAN", "program": "our DFT code", "energy_above_hull_meV_per_atom": 9, "magnetic_order": "antiferromagnetic", "kind_of_order_is_decided_in_this_method": false}, "notes_on_the_results": {"notes": ["The remaining notes are on the crystal's structure and ground state.", "The magnetic order is undecided, since the lowest states are too close to rank with confidence."]}, "run_times": {"this_property": ["Our DFT code, r²SCAN single point with Bader charges (12 atoms, 600 k-points, spin-polarised): 31 s on 16 vCPUs (Intel Xeon)."]}}